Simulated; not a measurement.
{"formula": "ScAsS", "space_group": "P4/nmm", "property": "plasma frequency and Fermi velocity", "method": {"name": "r²SCAN", "program": "The DFT code and BoltzTraP2 26.3.1", "known_error": "In our tests on 28 metals, its plasma frequencies missed the measured ones by 13% in the median and were mostly too high, most of all in the magnets Fe and FeSn, at 1.7 and 2.6 times the measured."}, "caution": "Some of these results are doubtful; see the notes after them.", "structure": {"origin_choice": 2, "cell": {"a": 3.678, "c": 8.068}, "sites": [["Sc", "2c", 0.25, 0.25, 0.2925], ["As", "2a", 0.75, 0.25, 0], ["S", "2c", 0.25, 0.25, 0.6239]], "relaxed_in": "r²SCAN", "starting_structure": "a calculated one from the Alexandria database"}, "values": {"plasma_frequency_eV": null, "rms_fermi_velocity_1e5_m_per_s": null, "resistivity_times_mean_free_path_1e-16_ohm_m2": null}, "ground_state": {"method": "r²SCAN", "program": "dft", "energy_above_hull_meV_per_atom": 59, "magnetic_order": "none"}, "notes_on_the_results": {"notes": ["The sums over the Fermi surface are at 300 K, without spin–orbit coupling. The plasma frequency is Drude's, unscreened. All electrons are taken to have one mean free path λ, which isn't calculated. Correlations that make electrons heavier are left out. The figures below failed a check, so they are only a guide, and aren't given as values.", "The plasma frequency is 5.75 eV in the ab plane and 0.57 along c, with a root mean square of 4.71. The root-mean-square velocity is 12.8 × 10⁵ m/s. On their own k-mesh, these sums have 0.095 states per eV and atom at the Fermi level.", "The resistivity times λ is 20.9 × 10⁻¹⁶ Ω m² in the ab plane and 1100 along c, with a harmonic mean of 31.1. A product of over 999 isn't given as a value, since it is only rough, and the k-mesh's noise can make it far too low.", "These figures aren't settled: between the two densest k-meshes that were used, the lowest, the middle and the highest plasma frequency differ by 0.00, 0.49 and 0.49 eV, and their root mean square by 8%.", "These figures fail our check of the slopes at some points, where the interpolated ones are about 14% too shallow."]}, "run_times": {"this_property": ["r²SCAN single point with band energies, 8 runs (6 atoms, 196 k-points): from 10 s (bands at 75 k-points) to 17 s (bands at 320 k-points) on 4 vCPUs (AMD EPYC), summing to 1.9 min.", "r²SCAN single point with band energies, 13 runs (6 atoms, 196 k-points): from 7 s (bands at 455 k-points) to 27 s (bands at 2,702 k-points) on 16 vCPUs (AMD EPYC), summing to 3.9 min.", "BoltzTraP2, band interpolation and Boltzmann transport, 5 runs (6 atoms): from 7 s (2 bands, 75 irreducible k-points) to 88 s (3 bands, 2,907 irreducible k-points) on 4 vCPUs (AMD EPYC), summing to 2.2 min.", "BoltzTraP2, band interpolation and Boltzmann transport, 2 runs (6 atoms, 4 bands): 7.0 min (7,992 irreducible k-points) and 34 min (16,215 irreducible k-points) on 32 vCPUs.", "Together these used 23 vCPU-hours."]}}